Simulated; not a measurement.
{"formula": "Sc5Zr4", "space_group": "I4/mmm", "property": "magnetic ground state among collinear orders", "method": {"name": "r²SCAN", "program": "dft", "known_error": "On metals with no moment on V to Ni or in an f shell in our tests, it told rightly whether a magnet has a net moment or is an antiferromagnet in 4 of 7, gave moments to 7 of 18 that have no magnetic order, and made weak magnets' moments several times too large. Its competing phases and elements may have used any of our builds. Put on one zero, their energies agreed within 0.13 meV per atom in nine of ten, but about one magnetic run in fifty ended in another state."}, "notes": ["The moments are spins alone, and a site's is that within a sphere whose radius is about 0.4 of its atom's shortest bond.", "A label such as Sc1 counts that element's sites, in the structure's order.", "r²SCAN can give a metal moments that are too large, or that the real one lacks, and can choose the wrong order."], "caution": "Some of these results are doubtful; see the notes after them.", "values": {"magnetic_order": "antiferromagnetic", "kind_of_order_is_decided_in_this_method": true, "net_moment_μB_per_formula_unit": 0.0, "site_moments_μB": {"Sc1": [0.57, -0.57], "Sc2": [0.19, -0.19]}, "list_of_orders": [{"order": "the ground state's order (spins opposed in none of the Sc1–Sc1 pairs at 4.59 Å and all at 7.25 Å)", "energy_meV_per_magnetic_atom": -16.1}, {"order": "parallel spins", "energy_meV_per_magnetic_atom": 0}, {"order": "spins opposed in all of the Sc1–Sc1 pairs at 4.59 Å and half at 7.25 Å", "energy_meV_per_magnetic_atom": 11.3}, {"order": "spins opposed in none of the Sc1–Sc1 pairs at 4.59 Å and half at 7.25 Å", "energy_meV_per_magnetic_atom": 11.8}]}, "structure": {"cell": {"a": 9.748, "c": 4.585}, "sites": [["Sc", "2a", 0, 0, 0], ["Sc", "8h", 0.3297, 0.3297, 0], ["Zr", "8i", 0.3403, 0, 0]], "relaxed_in": "r²SCAN", "starting_structure": "a calculated one from the Alexandria database"}, "ground_state": {"method": "r²SCAN", "program": "dft", "energy_above_hull_meV_per_atom": 79}, "notes_on_the_results": {"notes": ["By their coarse meshes of k-points, the list's energies can be several meV off.", "Another structure of this formula, one from Alexandria in space group I4/mmm too but with its atoms arranged differently, lies 11 meV per atom below the crystal.", "Spins are parallel out to 4.59 Å, and opposed in all of the Sc1–Sc1 pairs at 7.26 Å and in none at 9.17 Å. That leaves out the Sc atoms with smaller moments. The spins form alternating (100) layers, 4.9 Å apart.", "This is the lowest state found from five collinear starts. The list's distances and energies, per magnetic atom, are from rougher runs with fewer k-points, on the structure relaxed from parallel spins. With the two compared states relaxed and with the full k-points, this state lies 6.9 meV per magnetic atom below parallel spins. The list leaves out the state without moments, which lies at +31. The atoms that count as magnetic here are 1/5 of the Sc."]}}